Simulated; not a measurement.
{"formula": "RbHoS2", "space_group": "R-3m", "property": "dielectric response", "method": {"name": "r²SCAN perturbation theory for the field, and r²SCAN+rVV10 finite displacements for the vibrations, at 0 K", "program": "our DFT code", "known_error": "In our tests against measurements, in r²SCAN, electronic permittivities of main-group and closed-shell compounds were typically 4% too high (65 crystals), and static ones under 20 were 4% off (85, mostly measured at room temperature), but no tested crystal had 4f in the core without being an oxide."}, "notes": ["The indices and the reflectance, at normal incidence, hold well below the gap and above the vibrations, and the polarisability is by Clausius and Mossotti's relation. A single permittivity is a mean over directions, and the single index and the reflectance follow from the mean electronic permittivity. The principal indices are listed lowest first, and the birefringence is their spread.", "Tensors have x along a and y in the plane of a and b, and a Born tensor is that of the atom at its site's listed position, with a row for each direction of the field.", "The listed frequencies are harmonic, at Γ and transverse, with each degenerate set given once. Stability away from Γ wasn't calculated.", "The remaining notes are on the crystal's structure and ground state.", "Ho is calculated as trivalent, with its 4f electrons held in the core, so their moment and levels are left out. Its PAW file is pslibrary's, regenerated with an added f projector that was set by agreement with VASP.", "The gap in r²SCAN+rVV10 is usually too narrow, but the 4f levels that are left out, above all Pr's and Tb's, can really lie inside a wide gap, and make the real one narrower still."], "structure": {"cell": {"a": 4.016, "c": 22.819}, "sites": [["Rb", "3a", 0, 0, 0], ["Ho", "3b", 0, 0, 0.5], ["S", "6c", 0, 0, 0.231]], "relaxed_in": "r²SCAN+rVV10", "starting_structure": "a measured one from the Crystallography Open Database"}, "values": {"static_permittivity": 10.9, "electronic_permittivity": 4.5, "ionic_permittivity": 6.4, "refractive_index": 2.12, "principal_refractive_indices": [1.977, 2.189, 2.189], "birefringence": 0.212, "reflectance_below_the_gap": 0.129, "electronic_polarisability_Å3_per_formula_unit": 13.7, "static_permittivity_tensor": [[12.7, 0, 0], [0, 12.7, 0], [0, 0, 7.24]], "electronic_permittivity_tensor": [[4.79, 0, 0], [0, 4.79, 0], [0, 0, 3.91]], "born_charges_e": [{"site": "Rb", "mean": 1.29, "tensor": [[1.03, 0, 0], [0, 1.03, 0], [0, 0, 1.83]]}, {"site": "Ho", "mean": 3.47, "tensor": [[4.24, 0, 0], [0, 4.24, 0], [0, 0, 1.93]]}, {"site": "S", "mean": -2.38, "tensor": [[-2.63, 0, 0], [0, -2.63, 0], [0, 0, -1.88]]}], "infrared_active_frequencies_cm-1": [75, 127, 180, 244], "permittivity_that_each_adds": [0.0, 0.52, 5.29, 0.59], "other_optical_frequencies_cm-1": [219, 283], "highest_polar_longitudinal_frequency_cm-1": 298}, "ground_state": {"method": "r²SCAN+rVV10", "program": "our DFT code", "energy_above_hull_meV_per_atom": 0, "magnetic_order_without_4f_moments": "none"}, "notes_on_the_results": {"notes": ["Of the 6.40 that the ions add to the mean permittivity, 5.29 comes from the vibration at 180 cm⁻¹ (kinetic energy 78% S and 19% Ho), 0.59 from that at 244 cm⁻¹ (72% S and 28% Ho) and 0.52 from that at 127 cm⁻¹ (73% Rb and 20% Ho). The polar vibrations' mean frequency, weighted by what each adds and taken over inverse squares, is 176 cm⁻¹.", "The lowest optical vibration's kinetic energy is 70% Rb and 28% Ho, and the highest one's 100% S.", "The structure's symmetry forbids piezoelectricity."]}, "run_times": {"this_property": ["Our DFT code, r²SCAN+rVV10 finite-difference Γ-point phonons with their ground state (4 atoms, 100 k-points): 3.2 min on 4 vCPUs (AMD EPYC).", "Our DFT code, r²SCAN DFPT permittivity and Born charges with their ground state (4 atoms, 100 k-points, 240-point k-mesh for the field's response in a reduced basis, 1,400-point k-mesh for the sum of the electric susceptibility): 2.2 min on 4 vCPUs (AMD EPYC).", "Together these used 22 vCPU-minutes."]}}